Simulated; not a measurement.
{"property": "binding of a point defect to a dislocation", "host": "GaAs", "host_structure": "zinc-blende", "dislocation": "perfect screw dislocation", "burgers_vector": "1/2⟨110⟩, 4.01 Å long", "line": "⟨110⟩", "form": "glide set, reconstructed with a double period, which in r²SCAN lies 0.04 eV/Å above the lowest form found", "defect": "interstitial Be", "series": ["Interstitials at the perfect screw dislocation (glide set) in GaAs, by defect", "Interstitial Be at the dislocations of GaAs, by dislocation"], "definition": "The defect's energy in the perfect crystal less that at its best place found at the core, each over the same cell without it, so that a positive value means attraction. The defect is defined by the atoms added and removed, and may take any shape. The main value has the Fermi level at the middle of each method's own gap, and on each side the charge that HSE06 makes stable there, among those found. The cores' own bands keep their filling.", "cell": "A periodic cell of 576 atoms, 16.0 Å long along the line, has two straight dislocations of opposite sign. Each lies 20 Å from the nearest other, and the cell was strained to cancel its mean stress, except along the line. They were begun undissociated, and the cell is too small for widely split partials. One dislocation takes the defect.", "method": "Plane-wave PAW DFT in our DFT code, at 0 K, with no vibrations or spin–orbit coupling. Every run has a cutoff of 330 eV (the middle of its fade, and below the program's default for many elements), with our DFT code's larger frozen core for As, and Gaussian smearing of 0.01 eV. r²SCAN relaxed the structures, at its own lattice. The values in HSE06 and a dielectric-dependent r²SCAN hybrid (8.6% exact exchange, which is 1/ε∞ in r²SCAN) are single points on those. Each supercell's energy follows our DFT code's search for lower electronic states, magnetic ones included. The reference is a perfect supercell of 576 atoms with the same length along the line. Forces are under 0.02 eV/Å, at the k-point (¼, ¼, ¼). Charged cells have Kumagai and Oba's correction, with r²SCAN's static permittivity (a mean of 13.7), and the two cells are aligned by the potential at the atoms farthest from the cores. A charge counts only where our own test finds its carriers bound to the defect, and not spread through the cell or along a core. A carrier that only a hybrid's own relaxation would trap is missed.", "search": "At the core the learned potential PET-MAD made 96 relaxations, from unlike hollows and other places and from random leaps. At each charge of the main search another learned potential relaxed 76 starts. In 112 more in all, the interstitial had changed places with a near atom. DFT relaxed 25 structures: the lowest of those, and at other charges its own lowest and some with a bond opened. The perfect crystal was searched likewise, with 14 in DFT.", "known_errors": "This kind of calculation missed its small check against measurements. In Si, r²SCAN binds neutral O 44% and neutral B 90% more strongly than measured, and neutral Au 53% more weakly, though measurements average over sites. A weaker check of sites, mostly against images of nitride alloys, passed with 9 of 10: in eight cases in GaN, AlN and diamond (four from one experiment) r²SCAN puts the solute on the observed side of the core, as its size alone would, and in GaN it picks the dislocation that gathers more Al, but not the one that gathers more Mg. Binding energies in other hosts, and the charge levels, are unchecked. In 15 repeats, a cell with 1.8 times the atoms changed r²SCAN's binding by 0.025 eV (3%) on average, and by up to 0.08 eV (20%) for a charged dopant in GaAs. In 5, a longer line changed it by 0.016 eV (1%) on average. In 29 random cases, two searches from different seeds, one twice as wide and neither with exchanges of atoms, gave main values within 0.05 eV in 25. For a vacancy and an interstitial in SiC they differed by 0.6 and 0.7 eV (19 and 66%). In 6 cases the energy at some charge differed by over 0.1 eV, so the other charges and the levels are less sure. On 67 bindings in 14 semiconductors, r²SCAN in VASP differed by 0.024 eV (2%) on average, and at most by 0.18 eV (43%), for Cu in InP. That leaves out five in which VASP ended in another spin state, and those in which it gave no value. In 58 tests of r²SCAN, PBEsol and RPBE on small cells, these settings gave forces within 0.5% of those at 600 eV with the default cores.", "charge": {"at_the_core": 0, "in_the_perfect_crystal": 2}, "binding_energy_eV": {"r²SCAN": 2.08, "HSE06": 2.03, "dielectric-dependent r²SCAN hybrid": 2.18}, "agreement": "All find attraction. They span 0.15 eV, or 7% of their mean size.", "by_charge": {"+2": {"r²SCAN at the core": "3 As + 3 Ga at 2.22–2.53 Å, 0.0 μB, and metastable, as freeing carriers to a band gains 0.73 eV", "r²SCAN in the perfect crystal": "4 As + 6 Ga at 2.41–2.94 Å, 0.0 μB"}, "+1": {"r²SCAN at the core": "3 As + 3 Ga at 2.19–2.51 Å, 1.0 μB, and metastable, as freeing carriers to a band gains 0.82 eV", "r²SCAN in the perfect crystal": "4 As + 6 Ga at 2.40–2.94 Å, 1.0 μB"}, "0": {"r²SCAN at the core": "3 As at 2.14–2.33 Å, 0.0 μB", "r²SCAN in the perfect crystal": "4 As + 1 Ga at 2.22–2.43 Å, 0.0 μB", "binding_eV": {"r²SCAN": 2.23, "HSE06": 2.19}}, "−1": {"r²SCAN at the core": "2 As at 2.06 Å, 1.0 μB, but not stable while the clean core is neutral, so the core itself may hold these carriers", "r²SCAN in the perfect crystal": "not calculated"}, "−2": {"r²SCAN at the core": "3 As + 1 Ga at 2.12–2.38 Å, 0.0 μB, but not stable while the clean core is neutral, so the core itself may hold these carriers", "r²SCAN in the perfect crystal": "not calculated"}}, "charge_levels": {"about": "Transitions between the charges that count, in eV above the perfect crystal's valence edge, so with no shallow, hydrogen-like ones. HSE06 has only the charges that r²SCAN makes stable, or nearly so, in or near its gap, at the core or in the crystal. The core's are given only within the window in which the clean core stays neutral, as judged by the clean array's bands and by opening a bond to trap two carriers. Here it's narrowed by a deeper trap, which separate runs found by relaxing a guest's charged form without the guest.", "r²SCAN": {"crystal's_gap": 0.96, "in_the_perfect_crystal": {"+2/0": 0.55}, "window": [0.14, 0.79], "at_the_core": "none found", "binding_eV_with_the_Fermi_level_at_the_window's_ends": [1.4, 2.23]}, "HSE06": {"crystal's_gap": 1.36, "in_the_perfect_crystal": {"+2/0": 0.76}, "window": [0.17, 1.1], "at_the_core": "none found", "binding_eV_with_the_Fermi_level_at_the_window's_ends": [1.01, 2.19]}}, "structures_in_r²SCAN": {"about": "Of the main states. Atoms are given in Å from the guest, with z along the line, and at the core y normal to {111}. The crystal's nearest neighbours are 2.45 Å apart. An interstitial's clean site is the six nearest atoms of the clean cell. A Löwdin charge depends on its basis, and suits only a comparison of the two places.", "clean_core": {"period_ang": 8.02, "in_8.02_ang_of_line": {"rings_of_3_4_5_or_7_atoms": {"5": 4, "7": 8}, "atoms_without_their_four_usual_neighbours": {"As bonded to 1 As and 3 Ga": 2, "Ga bonded to 3 As and 1 Ga": 2}}, "shortest_and_longest_bonds_ang": {"Ga–As": [2.39, 2.62], "As–As": [2.59, 2.59], "Ga–Ga": [2.61, 2.61]}, "least_and_greatest_bond_angle_deg": [91, 127]}, "at_the_core": {"ang_from_the_core's_middle": 0.7, "clean_site's_Voronoi_volume_percent_over_the_crystal's": 5.5, "electron's_potential_energy_at_the_clean_site_over_the_far_atoms'_eV": -0.05, "nearest_atoms": "3 As at 2.14–2.33 Å", "host_atoms_that_moved_over_0.3_bonds": 1, "Lowdin_charge_e": 1.36, "moment_added_to_the_cell_muB": 0.0, "atoms": ["Be 0.00 0.00 0.00", "As 0.87 -1.18 1.56", "As 0.64 -0.96 -1.95", "As -0.65 2.07 0.86", "Ga -0.89 -0.60 3.03", "Ga 1.60 3.06 0.59", "Ga 2.94 -0.18 -2.00", "Ga -0.81 0.13 -3.49", "Ga 3.02 -0.18 2.04", "As -3.04 -0.96 1.96", "As -2.89 -0.83 -2.23", "Ga 0.70 -3.56 1.19", "Ga -1.87 3.22 -0.87", "As 2.85 2.26 -1.50", "As -0.74 2.51 -2.97", "Ga -4.05 -0.02 -0.24", "As 4.15 -1.01 -0.06", "Ga 0.64 -3.35 -2.70", "As 2.80 2.25 2.53"]}, "in_the_perfect_crystal": {"nearest_atoms": "4 As + 6 Ga at 2.41–2.94 Å", "host_atoms_that_moved_over_0.3_bonds": 0, "Lowdin_charge_e": 1.48, "moment_added_to_the_cell_muB": 0.0, "charge_correction_eV": 0.22, "atoms": ["Be 0.00 0.00 0.00", "As -0.01 -2.41 0.00", "As 2.27 0.81 0.00", "As -1.14 0.81 -1.97", "As -1.14 0.81 1.97", "Ga 2.38 -1.69 0.00", "Ga -1.21 -1.68 -2.07", "Ga 1.19 1.70 -2.07", "Ga -1.21 -1.68 2.07", "Ga 1.19 1.70 2.07", "Ga -2.40 1.70 0.00"]}}, "run_times": ["r²SCAN relaxation of the host alone in the dipole's cell, with a search for lower electronic states, in our DFT code (576 atoms): 50 s on one H100.", "a search of a defect's sites and shapes, with the learned potential PET-MAD, 2 runs (576 atoms): 331 to 349 s each on 16 vCPUs (AMD EPYC, Intel Xeon).", "r²SCAN relaxation of the defect in the dipole's cell, with a search for lower electronic states, in our DFT code, 25 runs (577 atoms): 49 to 366 s each on one H100.", "relaxations with a learned potential, and not DFT, 13 runs (577 atoms): 7 to 25 s each on one shared H100.", "r²SCAN relaxation of the host after the guest has left, in the dipole's cell, with a search for lower electronic states, in our DFT code, 4 runs (576 atoms): 51 to 59 s each on one H100.", "HSE06 single point of the defect in the dipole's cell, with a search for lower electronic states, in our DFT code, 3 runs (577 atoms): 100 to 103 s each on one H100.", "HSE06 single point of the host alone in the dipole's cell, with a search for lower electronic states, in our DFT code (576 atoms): 85 s on one H200.", "r²SCAN relaxation of carriers that the clean core traps, in the dipole's cell, with a search for lower electronic states, in our DFT code, 3 runs (576 atoms): 52 to 392 s each on one H200.", "HSE06 single point of carriers that the clean core traps, in the dipole's cell, with a search for lower electronic states, in our DFT code, 2 runs (576 atoms): 87 to 94 s each on one H200.", "r²SCAN relaxation of carriers that the clean core traps, in the dipole's cell, with a search for lower electronic states, in our DFT code (576 atoms): 57 s on one H100.", "dielectric-dependent r²SCAN hybrid single point of the defect in the dipole's cell, with a search for lower electronic states, in our DFT code (577 atoms): 130 s on one H100.", "dielectric-dependent r²SCAN hybrid single point of the host alone in the dipole's cell, with a search for lower electronic states, in our DFT code (576 atoms): 117 s on one H200.", "r²SCAN relaxation of the host alone in the perfect supercell, with a search for lower electronic states, in our DFT code (576 atoms): 41 s on one H100.", "r²SCAN relaxation of the defect in the perfect supercell, with a search for lower electronic states, in our DFT code, 14 runs (577 atoms): 47 to 456 s each on one H100.", "HSE06 single point of the defect in the perfect supercell, with a search for lower electronic states, in our DFT code, 2 runs (577 atoms): 98 to 101 s each on one H100.", "HSE06 single point of the host alone in the perfect supercell, with a search for lower electronic states, in our DFT code (576 atoms): 87 s on one H200.", "dielectric-dependent r²SCAN hybrid single point of the defect in the perfect supercell, with a search for lower electronic states, in our DFT code (577 atoms): 127 s on one H100.", "dielectric-dependent r²SCAN hybrid single point of the host alone in the perfect supercell, with a search for lower electronic states, in our DFT code (576 atoms): 114 s on one H200."]}